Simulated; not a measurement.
{"formula": "RbKHfO3", "space_group": "C2/c", "property": "refractive index and optical absorption", "method": {"name": "r²SCAN by independent particles, moved to HSE06's gap, without excitons, local fields, phonons or spin–orbit coupling", "program": "dft", "known_error": "In our tests on 54 crystals with direct gaps over 1.2 eV, it missed the refractive index measured below the gap by 3% on average, while Abbe numbers were about a quarter too high, and absorption near the edge was often only half the measured."}, "notes": ["The remaining notes are on the crystal's structure and ground state.", "The gap in r²SCAN is typically 20 to 30% too narrow, by our tests."], "values": {"refractive_index_at_long_wavelengths": 1.72, "electronic_permittivity": 2.94, "refractive_index_at_589_nm": 1.74, "refractive_index_at_589_nm_by_polarisation": {"along a": 1.7, "perpendicular to the ab plane": 1.75, "along b": 1.76}, "birefringence_at_long_wavelengths": 0.06, "birefringence_at_589_nm": 0.062, "abbe_number": 44, "onset_of_direct_absorption_at_1_per_μm_eV": 5.21, "onset_above_band_gap_eV": 0.34, "onset_of_direct_absorption_at_10_per_μm_eV": 6.67, "direct_absorption_at_589_nm_per_μm": 0, "efficiency_of_an_ideal_solar_cell_0.5_μm_thick_by_direct_absorption_percent": 0.0}, "structure": {"cell": {"a": 6.372, "b": 12.471, "c": 5.828, "beta": 97.12}, "sites": [["Rb", "4e", 0, 0.2557, 0.25], ["K", "4e", 0, 0.5858, 0.25], ["Hf", "4e", 0, 0.9485, 0.25], ["O", "4e", 0, 0.7944, 0.25], ["O", "8f", 0.2026, 0.023, 0.498]], "relaxed_in": "r²SCAN", "starting_structure": "a calculated one, made by putting other elements into a structure from the Materials Project or the Crystallography Open Database and relaxing it with the learned potential PET-OMat"}, "ground_state": {"method": "r²SCAN", "program": "dft", "energy_above_hull_meV_per_atom": 7, "magnetic_order": "none"}, "notes_on_the_results": {"notes": ["Every transition is moved up by 0.89 eV, which makes the least direct gap 4.87 eV, as in HSE06. That is also its band gap.", "The transition across r²SCAN's least direct gap, at Γ, is weak: its Kane energy 2|p|²/m is 0.04 eV, as a mean over polarisations. The first transition at that point whose mean Kane energy is 1 eV or more lies 1.36 eV higher.", "Direct absorption that is under 1 per μm, but can still matter in a thick piece, begins at the least direct gap of 4.87 eV.", "Some polarisation reaches 1 per μm at 5.11 eV, and at 6.11 eV all of them do, a spread of 1.01 eV. The first polarisation lies at 33° from c and the last along b, 90° apart.", "Up to 12 eV, the mean ε₂, smoothed by 0.1 eV, has a peak of 3.7 at 9.7 eV.", "The onsets share the error of HSE06's gap. In our tests on crystals other than halides to which it gave 4 to 6 eV, HSE06 missed 14 measured band gaps by 0.4 eV on average, nearly always too narrow, and 28 edges of absorption by as much, either way."]}, "run_times": {"this_property": ["HSE06 single point with band energies (12 atoms, 24 k-points, bands at 3 k-points): 13 s on 16 vCPUs (AMD EPYC).", "r²SCAN single point with independent-particle optics (12 atoms, 90 k-points, 118 bands, k·p interpolation between the k-points): 79 s on 4 vCPUs (Intel Xeon).", "r²SCAN single point with independent-particle optics (12 atoms, 90 k-points, 1 k-point for the optics, 35 empty bands): 31 s on 4 vCPUs (Intel Xeon).", "Together these used 11 vCPU-minutes."]}}